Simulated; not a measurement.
{"formula": "BaIn2P2", "space_group": "P2_1/m", "property": "Seebeck coefficient against doping and temperature", "of": {"carriers": "electrons"}, "method": {"name": "Boltzmann equation at a constant relaxation time, on r²SCAN's bands with spin–orbit coupling and without rVV10", "program": "The DFT code and BoltzTraP2 26.3.1", "known_error": "In our tests on 18 doped crystals with gaps under 1 eV in r²SCAN, it missed 76 measured coefficients by 24 μV/K in the median, and nine in ten by under 100. Our checks add no k-points between the lines that a note describes, so a value can occasionally be off by several times what they show, above all where many bands cross near an edge, as in a supercell."}, "notes": ["Each mass is that of one parabolic band with as many electrons and the same conductivity or Seebeck coefficient. Those are of the electrons alone, and count the undoped crystal's own among them.", "While one sign of carrier conducts, the coefficient depends on how the relaxation time changes with energy, and not on its length. The second set of values has scattering in proportion to the density of states, which in doped crystals missed measurements by more, nearly always falling short, and sometimes had the wrong sign.", "The highest power factor is sought among the dopings of 10¹⁷ to 10²¹ per cm³ that give the coefficient the carriers' own sign, and leave the Fermi level within 0.5 eV of the gap.", "Doping only moves the Fermi level in the static crystal's bands, which is crude at 10²¹ per cm³. Phonon drag and polarons are left out, and whether the crystal can be so doped or so heated isn't calculated."], "caution": "Some of these results are doubtful; see the notes after them.", "values": {"net_doping_per_cm3": [1e+18, 1e+19, 1e+20, 1e+21], "seebeck_coefficient_microvolt_per_K": {"300 K": [-400, -208, -68, null], "600 K": [-488, -294, -124, null], "900 K": [-338, -342, -163, -69]}, "seebeck_coefficient_with_scattering_by_density_of_states_microvolt_per_K": {"300 K": [-358, -172, -12, null], "600 K": [-438, -244, -76, null], "900 K": [-386, -293, -118, 43]}, "seebeck_coefficient_by_axis_microvolt_per_K": {"best conducting": {"300 K": [-408, -216, -80, null], "600 K": [-502, -308, -137, null], "900 K": [-440, -356, -171, -39]}, "second": {"300 K": [-386, -191, -15, null], "600 K": [-441, -245, -48, null], "900 K": [-100, -270, -86, -186]}, "third": {"300 K": [-333, -146, -147, null], "600 K": [-467, -328, -206, null], "900 K": [280, -445, -370, -157]}}, "conductivity_over_relaxation_time_1e18_per_ohm_m_s": {"300 K": [0.1, 0.98, 7.7, null], "600 K": [0.085, 0.83, 7.0, null], "900 K": [0.13, 0.72, 6.3, 33]}, "conductivity_over_relaxation_time_by_axis_1e18_per_ohm_m_s": {"best conducting": {"300 K": [0.21, 2.1, 18, null], "600 K": [0.19, 1.9, 18, null], "900 K": [0.28, 1.7, 16, 77]}, "second": {"300 K": [0.089, 0.84, 4.4, null], "600 K": [0.06, 0.56, 3.2, null], "900 K": [0.084, 0.38, 2.4, 15]}, "third": {"300 K": [0.0028, 0.022, 0.15, null], "600 K": [0.0019, 0.018, 0.18, null], "900 K": [0.014, 0.026, 0.28, 6.5]}}, "undoped_seebeck_coefficient_microvolt_per_K": {"600 K": -257, "900 K": -161}, "undoped_seebeck_coefficient_with_scattering_by_density_of_states_microvolt_per_K": {"600 K": -462, "900 K": -319}, "undoped_seebeck_coefficient_by_axis_microvolt_per_K": {"best conducting": {"600 K": -493, "900 K": -356}, "second": {"600 K": 34, "900 K": 159}, "third": {"600 K": 610, "900 K": 414}}, "undoped_conductivity_over_relaxation_time_1e18_per_ohm_m_s": {"600 K": 0.0056, "900 K": 0.094}, "undoped_conductivity_over_relaxation_time_by_axis_1e18_per_ohm_m_s": {"best conducting": {"600 K": 0.011, "900 K": 0.18}, "second": {"600 K": 0.0051, "900 K": 0.078}, "third": {"600 K": 0.0012, "900 K": 0.019}}, "undoped_carriers_of_each_sign_per_cm3": {"600 K": 4.6e+16, "900 K": 8.8e+17}, "fermi_level_above_the_conduction_band_bottom_eV": {"300 K": [-0.06, 0.01, 0.14, null], "600 K": [-0.17, -0.05, 0.12, null], "900 K": [-0.28, -0.13, 0.08, 0.48]}, "conductivity_mass_in_electron_masses": {"300 K": [0.28, 0.29, 0.37, null], "600 K": [0.33, 0.34, 0.4, null], "900 K": [0.39, 0.4, 0.45, 0.86]}, "seebeck_mass_in_electron_masses": {"300 K": [0.48, 0.48, 0.51, null], "600 K": [0.48, 0.49, 0.51, null], "900 K": [0.49, 0.49, 0.5, 0.79]}, "highest_power_factor_over_relaxation_time_1e10_W_per_m_K2_s": {"300 K": 4.5, "600 K": 11, "900 K": 17}, "doping_at_that_power_factor_per_cm3": {"300 K": 2e+19, "600 K": 7e+19, "900 K": 1e+20}, "seebeck_coefficient_at_that_power_factor_microvolt_per_K": {"300 K": -158, "600 K": -150, "900 K": -163}, "gap_of_these_bands_eV": 0.71}, "structure": {"cell": {"a": 10.015, "b": 4.187, "c": 13.033, "beta": 95.31}, "sites": [["Ba", "2e", 0.0525, 0.25, 0.344], ["Ba", "2e", 0.66, 0.25, 0.9106], ["In", "2e", 0.0525, 0.25, 0.9041], ["In", "2e", 0.2724, 0.25, 0.7828], ["In", "2e", 0.4541, 0.25, 0.3365], ["In", "2e", 0.6872, 0.25, 0.467], ["P", "2e", 0.1079, 0.25, 0.1053], ["P", "2e", 0.1755, 0.25, 0.5888], ["P", "2e", 0.5773, 0.25, 0.1629], ["P", "2e", 0.7036, 0.25, 0.6669]], "relaxed_in": "r²SCAN+rVV10", "starting_structure": "a measured one from the Crystallography Open Database"}, "ground_state": {"method": "r²SCAN+rVV10", "program": "dft", "energy_above_hull_meV_per_atom": 0, "magnetic_order": "none"}, "notes_on_the_results": {"notes": ["The undoped crystal's own electrons and holes change the coefficient by 10 μV/K or more up to 10¹⁸ per cm³ at 900 K, and the second set's often at heavier doping and lower temperature too. Those values hang on the gap, and on giving electrons and holes the same relaxation time. r²SCAN usually makes a gap too narrow. HSE06 gives these bands a gap of 0.96 eV.", "The bands have a gap of 0.71 eV, against a gap of 0.71 eV without spin–orbit coupling.", "The sums count the calculated bands' states within 1.2 eV of the band edges, with BoltzTraP2's limit on the Fermi function's argument (fd._FD_XMAX) set to 60. For the second set, our script finds the mean squared velocity at each energy in bins of 0.005 meV, on up to eight randomly shifted k-meshes.", "BoltzTraP2 interpolated the bands from 894 k-points that symmetry leaves distinct, and misses further points near the edges by about 1 meV. The crystal's lattice planes lie up to 13.0 Å apart, so each k-point near a band edge was put on a line of 16 across the zone, at right angles to those planes. As a check, the sums were repeated with lines of half as many, and with a Fourier series that is smoother from one line to the next, each time with other random shifts. That changes the given tables of Seebeck coefficients and conductivities by 3% or less, with a coefficient's size taken as at least 86 μV/K and at most 500.", "The undoped values hang on the gap, and the coefficient above all on the assumption that electrons and holes have the same relaxation time. At 600 K they hold only for a perfect crystal, since a real one's defects can outnumber so few carriers. At 300 K so few carriers cross the gap that they aren't given.", "A null Seebeck coefficient at one doping is where the Fermi level would lie over 0.5 eV beyond the gap, which wasn't calculated.", "The values without an axis are for grains of all orientations side by side. In so low a symmetry the axes are the conductivity's principal ones, which are found anew at each doping and temperature. It can conduct under 5% as well along the third as it does at best, so the coefficient there is of little use, and a few carriers of the other sign can set it.", "The remaining notes are on the crystal's structure and ground state.", "Learned potentials relaxed some other structures of this formula and put them higher, and DFT didn't calculate them, so one may still be lower.", "At its size, the gap in r²SCAN+rVV10 is typically 20 to 40% too narrow, by our tests, and can be under half the real one."]}, "run_times": {"this_property": ["r²SCAN single point (20 atoms, 20 k-points): 11 s on 4 vCPUs (AMD EPYC).", "r²SCAN single point (20 atoms, 72 k-points): 12 s on 16 vCPUs (AMD EPYC).", "r²SCAN single point with band energies, 3 runs (20 atoms, 48 k-points): from 9 s (bands at 17 k-points) to 27 s (bands at 99 k-points) on 16 vCPUs (AMD EPYC), summing to 45 s.", "r²SCAN+SOC single point with band energies, 4 runs (20 atoms, 36 k-points): from 40 s (bands at 25 k-points) to 2.1 min (bands at 138 k-points) on 16 vCPUs (AMD EPYC), summing to 6.0 min.", "r²SCAN+SOC single point with band energies, 3 runs (20 atoms, 36 k-points): from 2.9 min (bands at 182 k-points) to 6.3 min (bands at 181 k-points) on 16 vCPUs (Intel Xeon), summing to 12 min.", "BoltzTraP2, band interpolation and Boltzmann transport, 3 runs (20 atoms, 15 bands): from 17 s (534 irreducible k-points) to 25 s (894 irreducible k-points) on 4 vCPUs (AMD EPYC), summing to 60 s.", "Together these used 5.3 vCPU-hours."]}}